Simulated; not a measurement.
{"formula": "Cu2HgSnTe3S", "space_group": "Cm", "property": "quasiparticle band gap", "method": {"name": "G₀W₀ from HSE06 with the DFT code's correction for the incomplete basis, without phonons or spin–orbit coupling", "program": "The DFT code, with the basis correction from", "known_error": "In our tests on 40 compounds of Cu, G₀W₀ from HSE06 with the basis correction and the self-energy's diagonal alone missed 27 measured band gaps by 0.2 eV on average (by 5% in the median) and by 0.9 at worst, and was too wide in 20 and too narrow in 7. It lay from 0.15 eV above to 0.96 eV above the 13 measured optical gaps, which excitons can lower, and differed from them by 14% in the median. Spin–orbit coupling was included in 1 of those tests."}, "notes": ["Spin–orbit coupling on Hg, Sn and Te can narrow the gap by tenths of an eV or more where their p or d states form a band edge, above all a degenerate one.", "Coordinates of k are in the reciprocal axes of the conventional cell.", "The remaining notes are on the crystal's structure and ground state.", "r²SCAN+rVV10 puts Cu's and Ag's filled d levels too high, so such a compound's gap is typically 0.6 to 1.1 eV too narrow, and can close."], "caution": "Some of these results are doubtful; see the notes after them.", "structure": {"cell": {"a": 8.547, "b": 8.579, "c": 7.306, "beta": 125.2}, "sites": [["Cu", "4b", 0, 0.2237, 0], ["Hg", "2a", 0.4779, 0, 0.4662], ["Sn", "2a", 0.0054, 0, 0.4664], ["Te", "2a", 0.6053, 0, 0.1852], ["Te", "4b", 0.1349, 0.2475, 0.765], ["S", "2a", 0.1013, 0, 0.203]], "relaxed_in": "r²SCAN+rVV10", "starting_structure": "a calculated one from the Open Quantum Materials Database"}, "values": {"band_gap_eV": 0.52, "gap_type": "direct, or nearly so", "valence_top_at": "Γ", "conduction_bottom_at": "Γ", "least_direct_gap_eV": 0.52, "numerical_error_eV": 0.26, "quasiparticle_weight_at_valence_top": 0.73, "quasiparticle_weight_at_conduction_bottom": 0.75, "gap_between_the_same_states_in_HSE06_eV": 0.37, "gap_between_the_same_states_with_bare_exchange_eV": 5.6, "band_gap_with_spin_orbit_eV": null}, "ground_state": {"method": "r²SCAN+rVV10", "program": "dft", "energy_above_hull_meV_per_atom": 35, "band_gap_eV": 0.0, "band_gap_with_spin_orbit_eV": 0.0, "magnetic_order": "none"}, "notes_on_the_results": {"notes": ["Other k-points, in another valley or along a flat band, lie so near an edge in energy that whether the gap is direct is too close to tell. Taken at face value, the conduction band is about as high at the zone-boundary point k = (1, 0, −0.5) as at Γ.", "On 64 k-points, with the screening and the empty bands cut off at 100 eV, G₀W₀'s gap is an unconverged 0.27 eV between the final edge states. Extrapolating the mesh, from 32 and 64 points, changes that by +0.06 eV. The DFT code's own correction for the incomplete basis, taken from two further runs on that finer mesh, one without it and one with it and with the program's own choice of bands and screening cutoff, changes it by +0.19 eV. The numerical error is about ±0.26 eV, mostly from the basis. The basis's share of that error isn't measured for this crystal, but is taken as 40% of the correction, and at least 0.25 eV.", "The compact d levels of Cu converge very slowly with the basis in GW, so where they form a band edge, the gap rests on the DFT code's correction for that basis, and may be off by a few tenths of an eV.", "The gap with spin–orbit coupling isn't given. The coupling's effect is taken from r²SCAN's band edges, and without a hybrid the crystal has hardly any gap.", "As is usual, this G₀W₀ takes only the self-energy's diagonal, and linearises the quasiparticle equation. The weights Z are from the runs without the basis correction.", "The DFT code gives the quasiparticle levels and their correction for the basis, and our own scripts extrapolate them in k-points and interpolate them onto a denser mesh of k-points."]}, "run_times": {"this_property": ["G₀W₀@HSE06 quasiparticle energies with their ground state (8 atoms, 32 k-points, 560 bands, 100 eV screening cutoff): 98 s on 16 vCPUs (AMD EPYC).", "G₀W₀@HSE06 quasiparticle energies with their ground state (8 atoms, 4×4×4 k-mesh, 560 bands, 100 eV screening cutoff): 52 s on 60 vCPUs (Intel Xeon).", "r²SCAN+rVV10 single point with band energies (8 atoms, 200 k-points, bands at 21 k-points): 3 s on one H100 GPU.", "G₀W₀@HSE06 quasiparticle energies without the basis correction, with their ground state (8 atoms, 4×4×4 k-mesh, 560 bands, 100 eV screening cutoff): 17 min on 4 vCPUs (Intel Xeon).", "G₀W₀@HSE06 quasiparticle energies with the basis correction, with their ground state (8 atoms, 4×4×4 k-mesh, 350 bands, 100 eV screening cutoff): 24 min on 4 vCPUs (Intel Xeon).", "r²SCAN single point (8 atoms, 45 k-points): 17 s on 4 vCPUs (Intel Xeon Platinum 8488C).", "r²SCAN single point (8 atoms, 448 k-points): 16 s on 16 vCPUs (AMD EPYC).", "r²SCAN single point with band energies (8 atoms, 200 k-points, bands at 305 k-points): 33 s on 16 vCPUs (AMD EPYC).", "r²SCAN single point with band energies, 2 runs (8 atoms, 200 k-points): 30 s (bands at 15 k-points) and 31 s (bands at 14 k-points) on 4 vCPUs (AMD EPYC).", "Together these used 4.4 vCPU-hours and 3 s of an H100."]}}